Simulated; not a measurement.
{"formula": "NaSi2O4(OH)·H2O", "space_group": "Fdd2", "property": "infrared spectrum", "method": {"name": "r²SCAN, from the harmonic vibrations at Γ and the Born charges", "program": "dft", "known_error": "In our tests of r²SCAN on 200 measured infrared and Raman lines of 41 crystals, half of the frequencies were within 1.6% and nine in ten within 7%, soft ones worst, but no intensity was compared with a measurement."}, "notes": ["By symmetry, the optical modes are 36A2, seen in Raman spectra alone; and 35A1 + 35B1 + 35B2, seen in both Raman and infrared spectra.", "Only a few kinds of bond are examined in naming a mode's motion, so it may also stretch others.", "The lines are at their harmonic, transverse frequencies. Stability away from Γ wasn't calculated. Intensities are areas, averaged over directions and for a mole of the formula as it's written. A relative one has the largest as 100, and is null where symmetry forbids the line. Brackets give the direction of the field that is absorbed. Only the main shares of the kinetic energy are given.", "The remaining notes are on the crystal's structure and ground state.", "The gap in r²SCAN is typically 20 to 30% too narrow, by our tests."], "caution": "Some of these results are doubtful; see the notes after them.", "structure": {"cell": {"a": 15.946, "b": 18.212, "c": 7.114}, "sites": [["Na", "16b", 0.1103, 0.0119, 0], ["H", "16b", 0.0038, 0.38, 0.6066], ["H", "16b", 0.0159, 0.3866, 0.3888], ["H", "16b", 0.0889, 0.4254, 0.1708], ["Si", "16b", 0.0249, 0.1588, 0.5127], ["Si", "16b", 0.1038, 0.2735, 0.7588], ["O", "16b", 0.0087, 0.4154, 0.5055], ["O", "16b", 0.0147, 0.3139, 0.8096], ["O", "16b", 0.0432, 0.3536, 0.1705], ["O", "16b", 0.0785, 0.0861, 0.4555], ["O", "16b", 0.0918, 0.2247, 0.5682], ["O", "16b", 0.1196, 0.4745, 0.1868]], "relaxed_in": "r²SCAN", "starting_structure": "a measured one from the Crystallography Open Database"}, "values": {"infrared_active_lines": 105, "strongest_line_cm-1": 2549, "its_intensity_km_per_mol": 2721, "total_intensity_km_per_mol": 12468, "highest_polar_longitudinal_frequency_cm-1": 3675, "lines": [{"frequency_cm-1": 82, "symmetry": "A2", "relative_intensity": null, "raman_active": true, "kinetic_energy": "O 73%, Si 18%"}, {"frequency_cm-1": 84, "symmetry": "B1 (∥ a)", "relative_intensity": 0, "raman_active": true, "kinetic_energy": "O 76%"}, {"frequency_cm-1": 84, "symmetry": "B2 (∥ b)", "relative_intensity": 0, "raman_active": true, "kinetic_energy": "O 66%, Na 24%"}, {"frequency_cm-1": 91, "symmetry": "A1 (∥ c)", "relative_intensity": 0, "raman_active": true, "kinetic_energy": "O 77%, Si 19%"}, {"frequency_cm-1": 98, "symmetry": "B2 (∥ b)", "relative_intensity": 0, "raman_active": true, "kinetic_energy": "O 53%, Na 35%"}, {"frequency_cm-1": 99, "symmetry": "A2", "relative_intensity": null, "raman_active": true, "kinetic_energy": "O 66%, Si 20%"}, {"frequency_cm-1": 111, "symmetry": "B1 (∥ a)", "relative_intensity": 0, "raman_active": true, "kinetic_energy": "O 54%, Na 35%"}, {"frequency_cm-1": 113, "symmetry": "A1 (∥ c)", "relative_intensity": 0, "raman_active": true, "kinetic_energy": "O 55%, Na 35%"}, {"frequency_cm-1": 113, "symmetry": "A2", "relative_intensity": null, "raman_active": true, "kinetic_energy": "Na 51%, O 42%"}, {"frequency_cm-1": 121, "symmetry": "B2 (∥ b)", "relative_intensity": 0, "raman_active": true, "kinetic_energy": "O 72%, Na 16%"}, {"frequency_cm-1": 126, "symmetry": "A2", "relative_intensity": null, "raman_active": true, "kinetic_energy": "O 82%"}, {"frequency_cm-1": 128, "symmetry": "A1 (∥ c)", "relative_intensity": 0, "raman_active": true, "kinetic_energy": "O 58%, Na 35%"}, {"frequency_cm-1": 128, "symmetry": "B1 (∥ a)", "relative_intensity": 0, "raman_active": true, "kinetic_energy": "Na 50%, O 40%"}, {"frequency_cm-1": 138, "symmetry": "B2 (∥ b)", "relative_intensity": 0, "raman_active": true, "kinetic_energy": "O 68%, Na 21%"}, {"frequency_cm-1": 140, "symmetry": "A1 (∥ c)", "relative_intensity": 0, "raman_active": true, "kinetic_energy": "O 64%, Si 25%"}, {"frequency_cm-1": 141, "symmetry": "B1 (∥ a)", "relative_intensity": 0, "raman_active": true, "kinetic_energy": "O 73%, Na 15%"}, {"frequency_cm-1": 147, "symmetry": "B1 (∥ a)", "relative_intensity": 0, "raman_active": true, "kinetic_energy": "O 58%, Na 33%"}, {"frequency_cm-1": 157, "symmetry": "A1 (∥ c)", "relative_intensity": 0, "raman_active": true, "kinetic_energy": "O 65%, Na 26%"}, {"frequency_cm-1": 164, "symmetry": "B2 (∥ b)", "relative_intensity": 0, "raman_active": true, "kinetic_energy": "O 62%, Na 24%"}, {"frequency_cm-1": 168, "symmetry": "A2", "relative_intensity": null, "raman_active": true, "kinetic_energy": "Na 54%, O 42%"}, {"frequency_cm-1": 173, "symmetry": "B2 (∥ b)", "relative_intensity": 0, "raman_active": true, "kinetic_energy": "Na 54%, O 36%"}, {"frequency_cm-1": 181, "symmetry": "A2", "relative_intensity": null, "raman_active": true, "kinetic_energy": "O 76%"}, {"frequency_cm-1": 183, "symmetry": "A2", "relative_intensity": null, "raman_active": true, "kinetic_energy": "Na 50%, O 39%"}, {"frequency_cm-1": 192, "symmetry": "A1 (∥ c)", "relative_intensity": 0, "raman_active": true, "kinetic_energy": "O 61%, Si 23%, Na 15%"}, {"frequency_cm-1": 201, "symmetry": "A2", "relative_intensity": null, "raman_active": true, "kinetic_energy": "O 77%"}, {"frequency_cm-1": 203, "symmetry": "A1 (∥ c)", "relative_intensity": 0, "raman_active": true, "kinetic_energy": "Na 54%, O 35%"}, {"frequency_cm-1": 204, "symmetry": "B2 (∥ b)", "relative_intensity": 0, "raman_active": true, "kinetic_energy": "O 68%, Si 17%"}, {"frequency_cm-1": 211, "symmetry": "A1 (∥ c)", "relative_intensity": 0, "raman_active": true, "kinetic_energy": "O 65%, Na 27%"}, {"frequency_cm-1": 212, "symmetry": "B1 (∥ a)", "relative_intensity": 0, "raman_active": true, "kinetic_energy": "O 79%"}, {"frequency_cm-1": 215, "symmetry": "B2 (∥ b)", "relative_intensity": 0, "raman_active": true, "kinetic_energy": "O 84%"}, {"frequency_cm-1": 217, "symmetry": "B1 (∥ a)", "relative_intensity": 0, "raman_active": true, "kinetic_energy": "O 55%, Na 39%"}, {"frequency_cm-1": 225, "symmetry": "A1 (∥ c)", "relative_intensity": 1, "raman_active": true, "kinetic_energy": "O 57%, Na 35%"}, {"frequency_cm-1": 228, "symmetry": "A2", "relative_intensity": null, "raman_active": true, "kinetic_energy": "O 50%, Na 39%"}, {"frequency_cm-1": 228, "symmetry": "B1 (∥ a)", "relative_intensity": 1, "raman_active": true, "kinetic_energy": "O 64%, Na 24%"}, {"frequency_cm-1": 235, "symmetry": "B2 (∥ b)", "relative_intensity": 0, "raman_active": true, "kinetic_energy": "O 50%, Na 43%"}, {"frequency_cm-1": 235, "symmetry": "B1 (∥ a)", "relative_intensity": 0, "raman_active": true, "kinetic_energy": "O 68%, Si 20%"}, {"frequency_cm-1": 243, "symmetry": "A1 (∥ c)", "relative_intensity": 0, "raman_active": true, "kinetic_energy": "O 73%, Na 17%"}, {"frequency_cm-1": 247, "symmetry": "A2", "relative_intensity": null, "raman_active": true, "kinetic_energy": "O 52%, Na 30%, Si 17%"}, {"frequency_cm-1": 258, "symmetry": "B1 (∥ a)", "relative_intensity": 1, "raman_active": true, "kinetic_energy": "O 70%, Na 26%"}, {"frequency_cm-1": 268, "symmetry": "A2", "relative_intensity": null, "raman_active": true, "kinetic_energy": "O 66%, Si 19%"}, {"frequency_cm-1": 268, "symmetry": "A2", "relative_intensity": null, "raman_active": true, "kinetic_energy": "O 77%"}, {"frequency_cm-1": 270, "symmetry": "B2 (∥ b)", "relative_intensity": 0, "raman_active": true, "kinetic_energy": "O 70%"}, {"frequency_cm-1": 277, "symmetry": "B2 (∥ b)", "relative_intensity": 2, "raman_active": true, "kinetic_energy": "O 63%, Na 28%"}, {"frequency_cm-1": 282, "symmetry": "B1 (∥ a)", "relative_intensity": 0, "raman_active": true, "kinetic_energy": "O 60%, Na 21%, Si 16%"}, {"frequency_cm-1": 287, "symmetry": "B2 (∥ b)", "relative_intensity": 0, "raman_active": true, "kinetic_energy": "O 63%, Si 29%"}, {"frequency_cm-1": 293, "symmetry": "B1 (∥ a)", "relative_intensity": 0, "raman_active": true, "kinetic_energy": "O 71%, Si 21%"}, {"frequency_cm-1": 294, "symmetry": "A1 (∥ c)", "relative_intensity": 0, "raman_active": true, "kinetic_energy": "O 70%, Na 23%", "motion": "shifts H₂O groups"}, {"frequency_cm-1": 304, "symmetry": "A1 (∥ c)", "relative_intensity": 0, "raman_active": true, "kinetic_energy": "O 70%, Si 23%"}, {"frequency_cm-1": 307, "symmetry": "A2", "relative_intensity": null, "raman_active": true, "kinetic_energy": "O 68%, Na 19%"}, {"frequency_cm-1": 308, "symmetry": "B2 (∥ b)", "relative_intensity": 2, "raman_active": true, "kinetic_energy": "O 85%"}, {"frequency_cm-1": 315, "symmetry": "A2", "relative_intensity": null, "raman_active": true, "kinetic_energy": "O 79%, Si 20%"}, {"frequency_cm-1": 322, "symmetry": "B1 (∥ a)", "relative_intensity": 3, "raman_active": true, "kinetic_energy": "O 71%, Si 22%"}, {"frequency_cm-1": 341, "symmetry": "A1 (∥ c)", "relative_intensity": 0, "raman_active": true, "kinetic_energy": "O 70%, Si 28%"}, {"frequency_cm-1": 354, "symmetry": "B2 (∥ b)", "relative_intensity": 0, "raman_active": true, "kinetic_energy": "O 84%"}, {"frequency_cm-1": 361, "symmetry": "A2", "relative_intensity": null, "raman_active": true, "kinetic_energy": "O 75%, Si 23%"}, {"frequency_cm-1": 372, "symmetry": "A1 (∥ c)", "relative_intensity": 2, "raman_active": true, "kinetic_energy": "O 90%"}, {"frequency_cm-1": 372, "symmetry": "B1 (∥ a)", "relative_intensity": 3, "raman_active": true, "kinetic_energy": "O 88%"}, {"frequency_cm-1": 380, "symmetry": "A1 (∥ c)", "relative_intensity": 0, "raman_active": true, "kinetic_energy": "O 66%, Si 31%"}, {"frequency_cm-1": 398, "symmetry": "A2", "relative_intensity": null, "raman_active": true, "kinetic_energy": "O 79%, Si 17%"}, {"frequency_cm-1": 398, "symmetry": "B1 (∥ a)", "relative_intensity": 1, "raman_active": true, "kinetic_energy": "O 86%"}, {"frequency_cm-1": 410, "symmetry": "B2 (∥ b)", "relative_intensity": 0, "raman_active": true, "kinetic_energy": "O 84%"}, {"frequency_cm-1": 417, "symmetry": "A1 (∥ c)", "relative_intensity": 3, "raman_active": true, "kinetic_energy": "O 66%, Si 30%"}, {"frequency_cm-1": 433, "symmetry": "B2 (∥ b)", "relative_intensity": 14, "raman_active": true, "kinetic_energy": "O 73%, Si 25%"}, {"frequency_cm-1": 435, "symmetry": "B1 (∥ a)", "relative_intensity": 3, "raman_active": true, "kinetic_energy": "O 69%, Si 28%"}, {"frequency_cm-1": 441, "symmetry": "A1 (∥ c)", "relative_intensity": 0, "raman_active": true, "kinetic_energy": "O 92%"}, {"frequency_cm-1": 444, "symmetry": "A2", "relative_intensity": null, "raman_active": true, "kinetic_energy": "O 77%, Si 17%"}, {"frequency_cm-1": 446, "symmetry": "B1 (∥ a)", "relative_intensity": 2, "raman_active": true, "kinetic_energy": "O 63%, Si 35%"}, {"frequency_cm-1": 471, "symmetry": "B2 (∥ b)", "relative_intensity": 2, "raman_active": true, "kinetic_energy": "O 69%, Si 28%"}, {"frequency_cm-1": 476, "symmetry": "A1 (∥ c)", "relative_intensity": 0, "raman_active": true, "kinetic_energy": "O 82%, Si 15%"}, {"frequency_cm-1": 478, "symmetry": "A2", "relative_intensity": null, "raman_active": true, "kinetic_energy": "O 83%"}, {"frequency_cm-1": 503, "symmetry": "B1 (∥ a)", "relative_intensity": 0, "raman_active": true, "kinetic_energy": "O 69%, Si 28%"}, {"frequency_cm-1": 521, "symmetry": "B2 (∥ b)", "relative_intensity": 0, "raman_active": true, "kinetic_energy": "O 65%, Si 28%"}, {"frequency_cm-1": 531, "symmetry": "A2", "relative_intensity": null, "raman_active": true, "kinetic_energy": "O 71%, Si 28%"}, {"frequency_cm-1": 569, "symmetry": "B2 (∥ b)", "relative_intensity": 0, "raman_active": true, "kinetic_energy": "H 60%, O 28%", "motion": "turns H₂O groups"}, {"frequency_cm-1": 585, "symmetry": "B1 (∥ a)", "relative_intensity": 2, "raman_active": true, "kinetic_energy": "H 82%", "motion": "turns H₂O groups"}, {"frequency_cm-1": 586, "symmetry": "A1 (∥ c)", "relative_intensity": 15, "raman_active": true, "kinetic_energy": "H 73%, O 22%", "motion": "turns H₂O groups"}, {"frequency_cm-1": 587, "symmetry": "A2", "relative_intensity": null, "raman_active": true, "kinetic_energy": "H 88%", "motion": "turns H₂O groups"}, {"frequency_cm-1": 614, "symmetry": "B2 (∥ b)", "relative_intensity": 0, "raman_active": true, "kinetic_energy": "O 41%, H 34%, Si 25%"}, {"frequency_cm-1": 631, "symmetry": "B1 (∥ a)", "relative_intensity": 0, "raman_active": true, "kinetic_energy": "O 62%, Si 28%"}, {"frequency_cm-1": 632, "symmetry": "A2", "relative_intensity": null, "raman_active": true, "kinetic_energy": "O 54%, Si 40%"}, {"frequency_cm-1": 644, "symmetry": "A1 (∥ c)", "relative_intensity": 1, "raman_active": true, "kinetic_energy": "O 68%, H 18%"}, {"frequency_cm-1": 645, "symmetry": "A2", "relative_intensity": null, "raman_active": true, "kinetic_energy": "Si 48%, O 41%"}, {"frequency_cm-1": 672, "symmetry": "B1 (∥ a)", "relative_intensity": 6, "raman_active": true, "kinetic_energy": "H 80%", "motion": "turns H₂O groups"}, {"frequency_cm-1": 677, "symmetry": "A1 (∥ c)", "relative_intensity": 0, "raman_active": true, "kinetic_energy": "H 93%", "motion": "turns H₂O groups"}, {"frequency_cm-1": 687, "symmetry": "B1 (∥ a)", "relative_intensity": 0, "raman_active": true, "kinetic_energy": "Si 51%, O 37%"}, {"frequency_cm-1": 693, "symmetry": "B2 (∥ b)", "relative_intensity": 0, "raman_active": true, "kinetic_energy": "H 86%", "motion": "turns H₂O groups"}, {"frequency_cm-1": 704, "symmetry": "B2 (∥ b)", "relative_intensity": 0, "raman_active": true, "kinetic_energy": "O 55%, Si 44%"}, {"frequency_cm-1": 704, "symmetry": "A2", "relative_intensity": null, "raman_active": true, "kinetic_energy": "H 78%, O 15%", "motion": "turns H₂O groups"}, {"frequency_cm-1": 762, "symmetry": "B1 (∥ a)", "relative_intensity": 1, "raman_active": true, "kinetic_energy": "Si 74%, O 23%", "motion": "stretches Si–O"}, {"frequency_cm-1": 762, "symmetry": "A1 (∥ c)", "relative_intensity": 0, "raman_active": true, "kinetic_energy": "Si 81%, O 19%", "motion": "stretches Si–O"}, {"frequency_cm-1": 764, "symmetry": "B2 (∥ b)", "relative_intensity": 2, "raman_active": true, "kinetic_energy": "Si 83%", "motion": "stretches Si–O"}, {"frequency_cm-1": 768, "symmetry": "A1 (∥ c)", "relative_intensity": 0, "raman_active": true, "kinetic_energy": "Si 81%, O 17%", "motion": "stretches Si–O"}, {"frequency_cm-1": 790, "symmetry": "A2", "relative_intensity": null, "raman_active": true, "kinetic_energy": "Si 69%, O 25%", "motion": "stretches Si–O"}, {"frequency_cm-1": 838, "symmetry": "A1 (∥ c)", "relative_intensity": 0, "raman_active": true, "kinetic_energy": "H 96%", "motion": "turns H₂O groups"}, {"frequency_cm-1": 840, "symmetry": "A2", "relative_intensity": null, "raman_active": true, "kinetic_energy": "H 91%", "motion": "turns H₂O groups"}, {"frequency_cm-1": 841, "symmetry": "B1 (∥ a)", "relative_intensity": 4, "raman_active": true, "kinetic_energy": "H 95%", "motion": "turns H₂O groups"}, {"frequency_cm-1": 841, "symmetry": "B2 (∥ b)", "relative_intensity": 0, "raman_active": true, "kinetic_energy": "H 93%", "motion": "turns H₂O groups"}, {"frequency_cm-1": 946, "symmetry": "A1 (∥ c)", "relative_intensity": 0, "raman_active": true, "kinetic_energy": "O 75%, Si 22%", "motion": "stretches Si–O"}, {"frequency_cm-1": 953, "symmetry": "A2", "relative_intensity": null, "raman_active": true, "kinetic_energy": "O 72%, Si 25%", "motion": "stretches Si–O"}, {"frequency_cm-1": 956, "symmetry": "A1 (∥ c)", "relative_intensity": 16, "raman_active": true, "kinetic_energy": "O 72%, Si 22%", "motion": "stretches Si–O"}, {"frequency_cm-1": 970, "symmetry": "B1 (∥ a)", "relative_intensity": 33, "raman_active": true, "kinetic_energy": "O 72%, Si 23%", "motion": "stretches Si–O"}, {"frequency_cm-1": 976, "symmetry": "B1 (∥ a)", "relative_intensity": 5, "raman_active": true, "kinetic_energy": "H 90%", "motion": "turns OH groups"}, {"frequency_cm-1": 979, "symmetry": "B2 (∥ b)", "relative_intensity": 0, "raman_active": true, "kinetic_energy": "H 68%, O 19%", "motion": "turns OH groups"}, {"frequency_cm-1": 984, "symmetry": "A1 (∥ c)", "relative_intensity": 1, "raman_active": true, "kinetic_energy": "H 57%, O 31%", "motion": "turns OH groups"}, {"frequency_cm-1": 986, "symmetry": "B2 (∥ b)", "relative_intensity": 22, "raman_active": true, "kinetic_energy": "O 73%, Si 23%", "motion": "stretches Si–O"}, {"frequency_cm-1": 989, "symmetry": "B2 (∥ b)", "relative_intensity": 9, "raman_active": true, "kinetic_energy": "O 51%, Si 36%", "motion": "stretches Si–O"}, {"frequency_cm-1": 990, "symmetry": "A2", "relative_intensity": null, "raman_active": true, "kinetic_energy": "H 68%, O 23%", "motion": "turns OH groups"}, {"frequency_cm-1": 992, "symmetry": "A2", "relative_intensity": null, "raman_active": true, "kinetic_energy": "O 47%, Si 35%, H 18%", "motion": "stretches Si–O"}, {"frequency_cm-1": 996, "symmetry": "B1 (∥ a)", "relative_intensity": 2, "raman_active": true, "kinetic_energy": "O 57%, Si 42%", "motion": "stretches Si–O"}, {"frequency_cm-1": 998, "symmetry": "A1 (∥ c)", "relative_intensity": 0, "raman_active": true, "kinetic_energy": "O 52%, H 31%, Si 17%", "motion": "stretches Si–O"}, {"frequency_cm-1": 1013, "symmetry": "B2 (∥ b)", "relative_intensity": 12, "raman_active": true, "kinetic_energy": "O 64%, Si 25%", "motion": "stretches Si–O"}, {"frequency_cm-1": 1021, "symmetry": "B1 (∥ a)", "relative_intensity": 4, "raman_active": true, "kinetic_energy": "O 64%, Si 32%", "motion": "stretches Si–O"}, {"frequency_cm-1": 1036, "symmetry": "A2", "relative_intensity": null, "raman_active": true, "kinetic_energy": "O 56%, Si 34%", "motion": "stretches Si–O"}, {"frequency_cm-1": 1058, "symmetry": "A1 (∥ c)", "relative_intensity": 17, "raman_active": true, "kinetic_energy": "O 54%, Si 42%", "motion": "stretches Si–O"}, {"frequency_cm-1": 1068, "symmetry": "B1 (∥ a)", "relative_intensity": 0, "raman_active": true, "kinetic_energy": "O 70%, Si 28%", "motion": "stretches Si–O"}, {"frequency_cm-1": 1074, "symmetry": "B2 (∥ b)", "relative_intensity": 0, "raman_active": true, "kinetic_energy": "O 65%, Si 28%", "motion": "stretches Si–O"}, {"frequency_cm-1": 1078, "symmetry": "A2", "relative_intensity": null, "raman_active": true, "kinetic_energy": "O 72%, Si 25%", "motion": "stretches Si–O"}, {"frequency_cm-1": 1107, "symmetry": "A1 (∥ c)", "relative_intensity": 0, "raman_active": true, "kinetic_energy": "O 84%, Si 15%", "motion": "stretches Si–O"}, {"frequency_cm-1": 1141, "symmetry": "A2", "relative_intensity": null, "raman_active": true, "kinetic_energy": "O 78%, Si 21%", "motion": "stretches Si–O"}, {"frequency_cm-1": 1142, "symmetry": "B2 (∥ b)", "relative_intensity": 5, "raman_active": true, "kinetic_energy": "O 76%, Si 23%", "motion": "stretches Si–O"}, {"frequency_cm-1": 1143, "symmetry": "B1 (∥ a)", "relative_intensity": 5, "raman_active": true, "kinetic_energy": "O 77%, Si 22%", "motion": "stretches Si–O"}, {"frequency_cm-1": 1266, "symmetry": "B2 (∥ b)", "relative_intensity": 0, "raman_active": true, "kinetic_energy": "H 95%", "motion": "turns OH groups"}, {"frequency_cm-1": 1270, "symmetry": "B1 (∥ a)", "relative_intensity": 0, "raman_active": true, "kinetic_energy": "H 94%", "motion": "turns OH groups"}, {"frequency_cm-1": 1270, "symmetry": "A1 (∥ c)", "relative_intensity": 4, "raman_active": true, "kinetic_energy": "H 95%", "motion": "turns OH groups"}, {"frequency_cm-1": 1272, "symmetry": "A2", "relative_intensity": null, "raman_active": true, "kinetic_energy": "H 94%", "motion": "turns OH groups"}, {"frequency_cm-1": 1659, "symmetry": "B1 (∥ a)", "relative_intensity": 0, "raman_active": true, "kinetic_energy": "H 94%", "motion": "bends H₂O groups"}, {"frequency_cm-1": 1661, "symmetry": "A1 (∥ c)", "relative_intensity": 0, "raman_active": true, "kinetic_energy": "H 94%", "motion": "bends H₂O groups"}, {"frequency_cm-1": 1663, "symmetry": "B2 (∥ b)", "relative_intensity": 3, "raman_active": true, "kinetic_energy": "H 94%", "motion": "bends H₂O groups"}, {"frequency_cm-1": 1668, "symmetry": "A2", "relative_intensity": null, "raman_active": true, "kinetic_energy": "H 94%", "motion": "bends H₂O groups"}, {"frequency_cm-1": 2524, "symmetry": "A1 (∥ c)", "relative_intensity": 0, "raman_active": true, "kinetic_energy": "H 92%", "motion": "stretches O–H"}, {"frequency_cm-1": 2549, "symmetry": "B2 (∥ b)", "relative_intensity": 100, "raman_active": true, "kinetic_energy": "H 92%", "motion": "stretches O–H"}, {"frequency_cm-1": 2576, "symmetry": "B1 (∥ a)", "relative_intensity": 45, "raman_active": true, "kinetic_energy": "H 92%", "motion": "stretches O–H"}, {"frequency_cm-1": 2600, "symmetry": "A2", "relative_intensity": null, "raman_active": true, "kinetic_energy": "H 92%", "motion": "stretches O–H"}, {"frequency_cm-1": 3280, "symmetry": "B1 (∥ a)", "relative_intensity": 0, "raman_active": true, "kinetic_energy": "H 94%", "motion": "stretches O–H"}, {"frequency_cm-1": 3285, "symmetry": "A1 (∥ c)", "relative_intensity": 48, "raman_active": true, "kinetic_energy": "H 94%", "motion": "stretches O–H"}, {"frequency_cm-1": 3285, "symmetry": "B2 (∥ b)", "relative_intensity": 11, "raman_active": true, "kinetic_energy": "H 94%", "motion": "stretches O–H"}, {"frequency_cm-1": 3297, "symmetry": "A2", "relative_intensity": null, "raman_active": true, "kinetic_energy": "H 94%", "motion": "stretches O–H"}, {"frequency_cm-1": 3658, "symmetry": "B2 (∥ b)", "relative_intensity": 7, "raman_active": true, "kinetic_energy": "H 94%", "motion": "stretches O–H"}, {"frequency_cm-1": 3659, "symmetry": "B1 (∥ a)", "relative_intensity": 0, "raman_active": true, "kinetic_energy": "H 94%", "motion": "stretches O–H"}, {"frequency_cm-1": 3660, "symmetry": "A1 (∥ c)", "relative_intensity": 21, "raman_active": true, "kinetic_energy": "H 94%", "motion": "stretches O–H"}, {"frequency_cm-1": 3663, "symmetry": "A2", "relative_intensity": null, "raman_active": true, "kinetic_energy": "H 94%", "motion": "stretches O–H"}]}, "ground_state": {"method": "r²SCAN", "program": "dft", "energy_above_hull_meV_per_atom": 0, "magnetic_order": "none"}, "notes_on_the_results": {"notes": ["The Born charges, as means over directions and each element's atoms, are 1.08 for Na, 0.67 for H, 3.15 for Si and −1.57 for O. A line's dipole needn't follow from the mean Born charges, since their principal values run from 0.25 to 2.07 for H and from −3.02 to −0.81 for O.", "A proton lies in a short hydrogen bond, which harmonic vibrations describe poorly."]}, "run_times": {"this_property": ["r²SCAN DFPT Γ-point phonons, permittivity and Born charges with their ground state (48 atoms, 24 k-points, further k-points of its own for the field's response): 4.5 min on 16 vCPUs (Intel Xeon)."]}}